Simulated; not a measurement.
{"formula": "Sc3RhAl3Si2", "space_group": "P-62m", "property": "electric field gradients and quadrupole couplings", "method": {"name": "r²SCAN", "program": "dft", "known_error": "In our tests on 74 crystals, 83 quadrupole couplings of various elements lay typically 10% from the measured ones, and within 25% four times in five, though small ones can be far off."}, "notes": ["The gradients are for atoms at rest. Vzz is the tensor's principal value of largest size. A coupling is the size of eQVzz/h, for the isotope's tabulated quadrupole moment Q (Stone, IAEA, INDC(NDS)-0833, 2021)."], "caution": "Some of these results are doubtful; see the notes after them.", "structure": {"cell": {"a": 6.592, "c": 4.057}, "sites": [["Sc", "3f", 0.4189, 0, 0], ["Rh", "1a", 0, 0, 0], ["Al", "3g", 0.7602, 0, 0.5], ["Si", "2d", "1/3", "2/3", 0.5]], "relaxed_in": "r²SCAN", "starting_structure": "a calculated one from the Open Quantum Materials Database"}, "values": {"sites": {"Sc": {"Vzz_1e21_V_per_m2": 1.35, "asymmetry": 0.54, "isotope": "45Sc", "quadrupole_coupling_size_MHz": 7.19, "highest_NQR_line_MHz": 1.49}, "Rh": {"Vzz_1e21_V_per_m2": 2.07, "asymmetry": 0.0}, "Al": {"Vzz_1e21_V_per_m2": -2.3, "asymmetry": 0.57, "Vzz_axis": "along c", "isotope": "27Al", "quadrupole_coupling_size_MHz": 8.16, "highest_NQR_line_MHz": 2.32}, "Si": {"Vzz_1e21_V_per_m2": -2.04, "asymmetry": 0.0}}}, "ground_state": {"method": "r²SCAN", "program": "dft", "energy_above_hull_meV_per_atom": 0, "magnetic_order": "none"}, "notes_on_the_results": {"notes": ["By Löwdin's projections, Al's p orbital along the axis of Vzz holds 0.97 electrons, and the two across it 0.72 each on average. These counts move charge from anions to cations, so they compare only between sites with like neighbours, and to about 0.03 electron. In our tests such counts followed large changes of a gradient, but not always those of about 10%.", "At Sc, Rh and Si, a coarser mesh of k-points may change the gradient by up to a quarter, or by 0.04 × 10²¹ V/m² where it is small."]}, "run_times": {"this_property": ["r²SCAN single point with electric field gradients (9 atoms, 3,380 k-points): 14 s on 16 vCPUs (AMD EPYC).", "r²SCAN single point with electric field gradients (9 atoms, 1,600 k-points): 30 s on 4 vCPUs (AMD EPYC).", "r²SCAN single point (9 atoms, 768 k-points): 22 s on 4 vCPUs (AMD EPYC).", "Together these used 7.2 vCPU-minutes."]}}